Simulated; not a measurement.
{"formula": "CaAl4O7", "space_group": "C2/c", "property": "Seebeck coefficient against doping and temperature", "of": {"carriers": "electrons"}, "method": {"name": "Boltzmann equation at a constant relaxation time, on r²SCAN's bands with spin–orbit coupling", "program": "The DFT code and BoltzTraP2 26.3.1", "known_error": "In our only tests with gaps over 1 eV in r²SCAN, on three oxides and TiCoSb, whose gaps reach 2.2 eV, it fell short of all 14 measured coefficients, typically by a third."}, "notes": ["BoltzTraP2 interpolated the bands from 97 k-points that symmetry leaves distinct, and misses further points near the edges by about 2 meV.", "Each mass is that of one parabolic band with as many electrons and the same conductivity or Seebeck coefficient.", "The values without an axis are for grains of all orientations side by side. In so low a symmetry the axes are the conductivity's principal ones, which are found anew at each doping and temperature.", "While one sign of carrier conducts, the coefficient depends on how the relaxation time changes with energy, and not on its length. The second set of values has scattering in proportion to the density of states, which in doped crystals missed measurements by more, nearly always falling short, and sometimes had the wrong sign.", "The highest power factor is sought among the dopings of 10¹⁷ to 10²¹ per cm³ that give the coefficient the carriers' own sign, and leave the Fermi level within 0.5 eV of the gap.", "Doping only moves the Fermi level in the static crystal's bands, which is crude at 10²¹ per cm³. Phonon drag and polarons are left out, and whether the crystal can be so doped or so heated isn't calculated.", "The remaining notes are on the crystal's structure and ground state.", "A crystal with this formula and space group has been made, but this one began from another, predicted structure, and needn't have the same arrangement of atoms.", "The gap in r²SCAN is typically 20 to 30% too narrow, by our tests."], "caution": "Some of these results are doubtful; see the notes after them.", "values": {"net_doping_per_cm3": [1e+18, 1e+19, 1e+20, 1e+21], "seebeck_coefficient_microvolt_per_K": {"300 K": [-393, -203, -63, null], "600 K": [-483, -288, -116, null], "900 K": [-536, -340, -158, null]}, "seebeck_coefficient_with_scattering_by_density_of_states_microvolt_per_K": {"300 K": [-344, -162, -39, null], "600 K": [-434, -241, -80, null], "900 K": [-486, -290, -114, null]}, "seebeck_coefficient_by_axis_microvolt_per_K": {"best conducting": {"300 K": [-393, -203, -63, null], "600 K": [-483, -288, -116, null], "900 K": [-536, -340, -157, null]}, "second": {"300 K": [-393, -203, -62, null], "600 K": [-483, -287, -116, null], "900 K": [-536, -340, -158, null]}, "third": {"300 K": [-393, -203, -63, null], "600 K": [-483, -287, -116, null], "900 K": [-536, -340, -157, null]}}, "conductivity_over_relaxation_time_1e18_per_ohm_m_s": {"300 K": [0.061, 0.6, 5.8, null], "600 K": [0.059, 0.59, 5.7, null], "900 K": [0.057, 0.57, 5.6, null]}, "conductivity_over_relaxation_time_by_axis_1e18_per_ohm_m_s": {"best conducting": {"300 K": [0.062, 0.61, 5.9, null], "600 K": [0.06, 0.6, 5.8, null], "900 K": [0.058, 0.58, 5.6, null]}, "second": {"300 K": [0.061, 0.61, 5.8, null], "600 K": [0.059, 0.59, 5.7, null], "900 K": [0.058, 0.57, 5.6, null]}, "third": {"300 K": [0.059, 0.59, 5.7, null], "600 K": [0.058, 0.58, 5.5, null], "900 K": [0.056, 0.56, 5.4, null]}}, "fermi_level_above_the_conduction_band_bottom_eV": {"300 K": [-0.05, 0.02, 0.16, null], "600 K": [-0.16, -0.03, 0.15, null], "900 K": [-0.29, -0.1, 0.13, null]}, "conductivity_mass_in_electron_masses": {"300 K": [0.47, 0.47, 0.49, null], "600 K": [0.48, 0.48, 0.5, null], "900 K": [0.49, 0.49, 0.51, null]}, "seebeck_mass_in_electron_masses": {"300 K": [0.46, 0.46, 0.46, null], "600 K": [0.46, 0.46, 0.47, null], "900 K": [0.46, 0.47, 0.47, null]}, "highest_power_factor_over_relaxation_time_1e10_W_per_m_K2_s": {"300 K": 2.8, "600 K": 7.7, "900 K": 14}, "doping_at_that_power_factor_per_cm3": {"300 K": 3e+19, "600 K": 7e+19, "900 K": 1e+20}, "seebeck_coefficient_at_that_power_factor_microvolt_per_K": {"300 K": -132, "600 K": -135, "900 K": -132}, "gap_of_these_bands_eV": 5.1}, "structure": {"cell": {"a": 12.647, "b": 9.104, "c": 5.207, "beta": 98.29}, "sites": [["Ca", "4e", 0, 0.1456, 0.25], ["Al", "8f", 0.1099, 0.4414, 0.5077], ["Al", "8f", 0.1704, 0.0938, 0.7213], ["O", "4e", 0, 0.4954, 0.25], ["O", "8f", 0.1147, 0.041, -0.0057], ["O", "8f", 0.1167, 0.2557, 0.5839], ["O", "8f", 0.1908, 0.4416, 0.2343]], "relaxed_in": "r²SCAN", "starting_structure": "a calculated one from the Open Quantum Materials Database"}, "ground_state": {"method": "r²SCAN", "program": "dft", "energy_above_hull_meV_per_atom": 52, "magnetic_order": "none"}, "notes_on_the_results": {"notes": ["The bands have a gap of 5.10 eV, against a gap of 5.10 eV without spin–orbit coupling.", "Within 0.3 eV of their bottom, the conduction bands have minima at Γ (one valley).", "A null Seebeck coefficient at one doping is where the Fermi level would lie over 0.5 eV beyond the gap, which wasn't calculated.", "The remaining notes are on the crystal's structure and ground state.", "Another structure of this formula, a measured one (COD 3500014) in space group C2/c too but with its atoms arranged differently, lies 49 meV per atom below the crystal."]}, "run_times": {"this_property": ["r²SCAN+SOC single point with band energies, 3 runs (24 atoms, 30 k-points): from 18 s (bands at 12 k-points) to 38 s (bands at 81 k-points) on 16 vCPUs (AMD EPYC), summing to 80 s.", "BoltzTraP2, band interpolation and Boltzmann transport (24 atoms, 16 bands, 97 irreducible k-points): 6 s on 4 vCPUs (Intel Xeon).", "BoltzTraP2, band interpolation and search for valleys (24 atoms, 16 bands, 97 irreducible k-points): 3 s on 4 vCPUs (Intel Xeon).", "Together these used 22 vCPU-minutes."]}}